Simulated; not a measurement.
{"formula": "RbSO2F", "space_group": "P2_1/m", "property": "surface energy and band edges", "of": {"face": "(1 0 -1)", "termination": "S, with 2 O at 0.25 Å beneath it as cut"}, "method": {"name": "r²SCAN on a slab, with HSE06 for the band edges that are marked so", "program": "dft", "known_error": "In our tests on ten faces, ionisation energies were on average 0.4 eV off in HSE06 and 0.8 in r²SCAN, and up to 1.1 and 1.7 too low (MgO), and seven faces' affinities 0.3 and 0.4 eV off on average, and up to 0.9 and 1.2; the surface energy is untested."}, "notes": ["The slab is bare and stoichiometric. A learned potential (PET-OMat) chose its cut and starting positions, from which r²SCAN relaxed it, with its middle held. A reconstruction may have been missed.", "The remaining notes are on the crystal's structure and ground state.", "The gap in r²SCAN is typically 20 to 30% too narrow, by our tests."], "values": {"surface_energy_J_per_m2": 0.15, "ionisation_energy_eV": 6.73, "electron_affinity_eV": 2.1, "ionisation_energy_hse06_eV": 7.41, "electron_affinity_hse06_eV": 1.61, "gap_at_face_eV": 4.63, "tensile_surface_stress_averaged_over_directions_N_per_m": 0.1, "outer_atoms_move_out_from_slab_middle_A": {"S": 0.0}}, "structure": {"cell": {"a": 4.78, "b": 5.918, "c": 7.058, "beta": 106.19}, "sites": [["Rb", "2e", 0.1623, 0.25, 0.2852], ["S", "2e", 0.3966, 0.25, 0.8243], ["O", "4f", 0.3308, 0.0447, 0.7026], ["F", "2e", 0.7831, 0.25, 0.8737]], "relaxed_in": "r²SCAN", "starting_structure": "a calculated one from the Materials Project", "slab": {"atoms": 50, "thickness_A": 22.1, "surface_cell": {"a": 5.92, "b": 7.34, "gamma": 90.0}}}, "ground_state": {"method": "r²SCAN", "program": "dft", "energy_above_hull_meV_per_atom": 53, "magnetic_order": "none"}, "notes_on_the_results": {"notes": ["The cut breaks 9.2 Rb–O (2.95 Å) and 4.6 Rb–S (3.72 Å) bonds per nm², besides 9.2 Rb–S (3.92 Å) contacts, for the two new faces together."]}, "run_times": {"this_property": ["The learned potential PET-OMat, first guess at the structure, which DFT may not use (10 atoms): 8 s on 4 vCPUs (Intel Xeon).", "The learned potential PET-OMat, screening and relaxations of candidate slabs, 3 runs (at most 128 atoms): from 78 s (1 face) to 3.9 min (14 faces) on 16 vCPUs, summing to 6.6 min.", "r²SCAN relaxation in a fixed cell, 8 runs (cell with vacuum): from 9 s (20 atoms, 12 k-points, 5 steps) to 33 s (50 atoms, 9 k-points, 6 steps) on 16 vCPUs (AMD EPYC), summing to 2.2 min.", "r²SCAN single point, 10 runs: from 8 s (10 atoms, 80 k-points) to 28 s (30 atoms, 12 k-points, cell with vacuum) on 4 vCPUs (AMD EPYC), summing to 2.6 min.", "r²SCAN single point, 5 runs (cell with vacuum): from 10 s (30 atoms, 9 k-points) to 20 s (50 atoms, 12 k-points) on 16 vCPUs (AMD EPYC), summing to 70 s.", "r²SCAN single point with band energies, 4 runs (cell with vacuum): from 16 s (30 atoms, 20 k-points, bands at 28 k-points) to 54 s (50 atoms, 9 k-points, bands at 20 k-points) on 16 vCPUs (AMD EPYC), summing to 2.2 min.", "r²SCAN single point with band energies, 2 runs (10 atoms, bands at 1 k-point): 6 s (30 k-points) and 7 s (36 k-points) on 4 vCPUs (AMD EPYC).", "HSE06 single point with band energies (10 atoms, 30 k-points, bands at 3 k-points): 8 s on 16 vCPUs (AMD EPYC).", "HSE06 single point, 4 runs (cell with vacuum): from 13 s (20 atoms, 9 k-points) to 34 s (30 atoms, 6 k-points) on 16 vCPUs (AMD EPYC), summing to 97 s.", "Together these used 3.9 vCPU-hours.", "These runs were for 4 cuts of its faces together."]}}